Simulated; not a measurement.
{"formula": "BaTa2O3(PO4)2", "space_group": "R-3m", "property": "infrared spectrum", "method": {"name": "r²SCAN, from the harmonic vibrations at Γ and the Born charges", "program": "dft", "known_error": "In our tests of r²SCAN on 200 measured infrared and Raman lines of 41 crystals, half of the frequencies were within 1.6% and nine in ten within 7%, soft ones worst, but no intensity was compared with a measurement."}, "notes": ["By symmetry, the optical modes are 5A1g + 6Eg, seen in Raman spectra alone; 7A2u + 9Eu, seen in infrared spectra alone; and 2A1u + A2g, seen in neither.", "Only a few kinds of bond are examined in naming a mode's motion, so it may also stretch others.", "The lines are at their harmonic, transverse frequencies, and a negative one is imaginary. Stability away from Γ wasn't calculated. Intensities are areas, averaged over directions and for a mole of the formula as it's written. A relative one has the largest as 100, and is null where symmetry forbids the line. Brackets give the direction of the field that is absorbed. Only the main shares of the kinetic energy are given.", "The values leave out spin–orbit coupling.", "The remaining notes are on the crystal's structure and ground state.", "In a wide-gap oxide of Ti, V, Nb, Ta, Mo or W, the gap in r²SCAN is typically 0 to 15% below the measured edge of absorption, by our tests."], "caution": "Some of these results are doubtful; see the notes after them.", "structure": {"cell": {"a": 5.29, "c": 29.153}, "sites": [["Ba", "3a", 0, 0, 0], ["Ta", "6c", 0, 0, 0.1292], ["P", "6c", 0, 0, 0.3997], ["O", "6c", 0, 0, 0.3481], ["O", "9d", 0.5, 0, 0.5], ["O", "18h", 0.1588, 0.8412, 0.5819]], "relaxed_in": "r²SCAN", "starting_structure": "a calculated one, made by putting other elements into a structure from the Materials Project or the Crystallography Open Database and relaxing it with the learned potential PET-OMat"}, "values": {"infrared_active_lines": 16, "strongest_line_cm-1": null, "as_calculated_for_the_unstable_structure": {"strongest_line_cm-1": 665, "its_intensity_km_per_mol": 7437, "total_intensity_km_per_mol": 23882, "highest_polar_longitudinal_frequency_cm-1": 1201, "lines": [{"frequency_cm-1": -105, "symmetry": "A1u", "relative_intensity": null, "raman_active": false, "kinetic_energy": "O 100%"}, {"frequency_cm-1": -58, "symmetry": "Eu (⊥ c)", "relative_intensity": 2, "raman_active": false, "kinetic_energy": "O 87%"}, {"frequency_cm-1": 56, "symmetry": "Eu (⊥ c)", "relative_intensity": 0, "raman_active": false, "kinetic_energy": "Ba 69%"}, {"frequency_cm-1": 118, "symmetry": "A2u (∥ c)", "relative_intensity": 4, "raman_active": false, "kinetic_energy": "Ba 78%"}, {"frequency_cm-1": 126, "symmetry": "A2g", "relative_intensity": null, "raman_active": false, "kinetic_energy": "O 100%", "motion": "turns PO₄ groups"}, {"frequency_cm-1": 131, "symmetry": "Eg", "relative_intensity": null, "raman_active": true, "kinetic_energy": "O 75%"}, {"frequency_cm-1": 153, "symmetry": "A1u", "relative_intensity": null, "raman_active": false, "kinetic_energy": "O 100%", "motion": "turns PO₄ groups"}, {"frequency_cm-1": 163, "symmetry": "Eu (⊥ c)", "relative_intensity": 39, "raman_active": false, "kinetic_energy": "O 63%, Ta 26%", "motion": "shifts PO₄ groups"}, {"frequency_cm-1": 193, "symmetry": "Eu (⊥ c)", "relative_intensity": 16, "raman_active": false, "kinetic_energy": "O 93%"}, {"frequency_cm-1": 202, "symmetry": "A1g", "relative_intensity": null, "raman_active": true, "kinetic_energy": "O 39%, Ta 38%, P 23%", "motion": "shifts PO₄ groups"}, {"frequency_cm-1": 207, "symmetry": "Eg", "relative_intensity": null, "raman_active": true, "kinetic_energy": "O 83%", "motion": "turns PO₄ groups"}, {"frequency_cm-1": 245, "symmetry": "A2u (∥ c)", "relative_intensity": 10, "raman_active": false, "kinetic_energy": "Ta 41%, O 40%, P 15%"}, {"frequency_cm-1": 260, "symmetry": "Eg", "relative_intensity": null, "raman_active": true, "kinetic_energy": "Ta 78%, O 20%"}, {"frequency_cm-1": 314, "symmetry": "Eu (⊥ c)", "relative_intensity": 7, "raman_active": false, "kinetic_energy": "O 98%"}, {"frequency_cm-1": 330, "symmetry": "A1g", "relative_intensity": null, "raman_active": true, "kinetic_energy": "Ta 61%, O 21%, P 18%"}, {"frequency_cm-1": 396, "symmetry": "A2u (∥ c)", "relative_intensity": 4, "raman_active": false, "kinetic_energy": "O 90%"}, {"frequency_cm-1": 401, "symmetry": "Eg", "relative_intensity": null, "raman_active": true, "kinetic_energy": "O 100%", "motion": "bends PO₄ groups"}, {"frequency_cm-1": 418, "symmetry": "Eu (⊥ c)", "relative_intensity": 0, "raman_active": false, "kinetic_energy": "O 100%", "motion": "bends PO₄ groups"}, {"frequency_cm-1": 529, "symmetry": "A2u (∥ c)", "relative_intensity": 4, "raman_active": false, "kinetic_energy": "O 76%, P 23%", "motion": "bends PO₄ groups"}, {"frequency_cm-1": 553, "symmetry": "A1g", "relative_intensity": null, "raman_active": true, "kinetic_energy": "O 84%, P 15%", "motion": "bends PO₄ groups"}, {"frequency_cm-1": 589, "symmetry": "Eu (⊥ c)", "relative_intensity": 1, "raman_active": false, "kinetic_energy": "O 59%, P 40%", "motion": "bends PO₄ groups"}, {"frequency_cm-1": 592, "symmetry": "Eg", "relative_intensity": null, "raman_active": true, "kinetic_energy": "O 59%, P 40%", "motion": "bends PO₄ groups"}, {"frequency_cm-1": 665, "symmetry": "Eu (⊥ c)", "relative_intensity": 100, "raman_active": false, "kinetic_energy": "O 98%", "motion": "stretches Ta–O"}, {"frequency_cm-1": 942, "symmetry": "Eu (⊥ c)", "relative_intensity": 83, "raman_active": false, "kinetic_energy": "O 64%, P 36%", "motion": "stretches P–O antisymmetrically"}, {"frequency_cm-1": 946, "symmetry": "Eg", "relative_intensity": null, "raman_active": true, "kinetic_energy": "O 64%, P 36%", "motion": "stretches P–O antisymmetrically"}, {"frequency_cm-1": 978, "symmetry": "A2u (∥ c)", "relative_intensity": 36, "raman_active": false, "kinetic_energy": "O 93%", "motion": "stretches P–O"}, {"frequency_cm-1": 1044, "symmetry": "A1g", "relative_intensity": null, "raman_active": true, "kinetic_energy": "O 99%", "motion": "stretches P–O symmetrically"}, {"frequency_cm-1": 1079, "symmetry": "A2u (∥ c)", "relative_intensity": 10, "raman_active": false, "kinetic_energy": "O 90%", "motion": "stretches P–O"}, {"frequency_cm-1": 1165, "symmetry": "A2u (∥ c)", "relative_intensity": 7, "raman_active": false, "kinetic_energy": "O 72%, P 27%", "motion": "stretches P–O antisymmetrically"}, {"frequency_cm-1": 1196, "symmetry": "A1g", "relative_intensity": null, "raman_active": true, "kinetic_energy": "O 57%, P 43%", "motion": "stretches P–O antisymmetrically"}]}}, "ground_state": {"method": "r²SCAN", "program": "dft", "energy_above_hull_meV_per_atom": 0, "magnetic_order": "none"}, "notes_on_the_results": {"notes": ["The second strongest line, at 942 cm⁻¹, is 83% as strong as the strongest, so a small error could make them change places. No line or strength counts as a value, since the structure is unstable.", "The Born charges, as means over directions and each element's atoms, are 2.81 for Ba, 7.53 for Ta, 4.24 for P and −2.40 for O. A line's dipole needn't follow from the mean Born charges, since their principal values run from −6.79 to −0.91 for O.", "An imaginary frequency means that in r²SCAN the crystal would distort along that vibration. Moving the atoms along the vibration at 105i cm⁻¹ would lower the space group to R32."]}, "run_times": {"this_property": ["r²SCAN DFPT Γ-point phonons, permittivity and Born charges with their ground state (16 atoms, 49 k-points, further k-points of its own for the field's response): 1.7 min on 4 vCPUs (Intel Xeon 6975P-C)."]}}